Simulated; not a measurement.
{"formula": "Fr3Lu(PO4)2", "space_group": "P-3m1", "property": "doping limits", "method": {"name": "r²SCAN supercells of the charged native defects, at one k-point, corrected for their size, and set against HSE06's band edges", "program": "VASP 6.6.1, with our DFT code for the band edges and the permittivity, and pydefect 0.10.1 for the correction", "known_error": "Where two crystals' limits differed by 0.75 eV or more, the one with the lower value had reached the higher measured carrier density in 26 of 26 p-type pairs, mostly against three oxides, and 36 of 47 n-type ones, and in wide gaps the limits can be too hopeful by 0.7 eV or more."}, "notes": ["The limits are from vacancies of Fr, Lu, P and O; the vacancy of a whole PO₄ ion; interstitial Fr, Lu, P and O; the antisites O on Fr, O on Lu, O on P, Fr on O, Lu on O, Lu on Fr, P on O, P on Lu and Lu on P. Net charges are in brackets, with any spin. With its electrons paired, each is taken at its usual charges, or, if it has none, at growing charges of both signs, up to one that is too great for it, and beyond 4 only as far as its ions' full charges lead. Unpaired electrons are tried where one of those states has a level for them. A listed state needn't be the defect's stable one anywhere in the gap, and at a high charge may include carriers that the host traps beside it. No molecular ion was calculated as an interstitial. The supercell has 56 atoms, and its images lie 10.5 Å apart. There, at one mean-value k-point, away from Γ, VASP relaxed 130 defect structures with PBEsol, and then, with r²SCAN, each defect's best at each charge that it held. A relaxation stops, often at its first step in the second functional, once it is predicted to gain under 4 meV more in the first or 8 meV in the second, and that gain is counted. One that runs out of steps may have up to 50 meV left. The size correction (after Kumagai and Oba) uses a static permittivity of 9.5 to 11.4 by axis.", "A limit is the Fermi level at which the first of these native defects costs nothing, and says nothing of whether a dopant dissolves or is shallow.", "The remaining notes are on the crystal's structure and ground state.", "Nearly all the compounds of Fr from which the hull is built are copies of like elements' compounds, so a missing competing phase is likelier than usual.", "The gap in r²SCAN is typically 20 to 30% too narrow, by our tests."], "caution": "Some of these results are doubtful; see the notes after them.", "values": {"host_band_gap_eV": 6.08, "p_type_limit_above_valence_band_eV": 0.86, "n_type_limit_below_conduction_band_eV": 1.83, "growth_for_these_limits": "the best for each doping", "are_only_lower_bounds": true}, "structure": {"cell": {"a": 5.768, "c": 8.76}, "sites": [["Fr", "1a", 0, 0, 0], ["Fr", "2d", "1/3", "2/3", 0.2264], ["Lu", "1b", 0, 0, 0.5], ["P", "2d", "1/3", "2/3", 0.6967], ["O", "2d", "1/3", "2/3", 0.8714], ["O", "6i", 0.1865, 0.8135, 0.6382]], "relaxed_in": "r²SCAN", "starting_structure": "a guess, made by putting other elements into a known structure and scaling its cell"}, "ground_state": {"method": "r²SCAN", "program": "our DFT code", "energy_above_hull_meV_per_atom": 0, "magnetic_order": "none"}, "notes_on_the_results": {"notes": ["Aligned by the mean electrostatic potential, HSE06's valence-band top lies 0.81 eV below r²SCAN's, and its conduction-band bottom 0.09 eV above r²SCAN's, whose gap is 5.17 eV with the supercell's settings. These values leave out spin–orbit coupling, which hardly changes the ground state's gap. The chemical potentials are bounded by the crystal's competing phases, calculated in our DFT code with r²SCAN at 0 K, and by O₂ at 1000 K and 1 bar, with free energies from CODATA and the NIST-JANAF tables. Any lower form of its own formula is ignored.", "p-type limit: 0.86 eV, counted from the valence-band top into the gap. With the Fermi level there, the PO₄ vacancy (3+) costs nothing. This is in the growth that favours p-type doping most, with chemical potentials, counted from the elements at 0 K, of −2.54 eV for Fr, −8.88 eV for Lu, −6.36 eV for P and −1.10 eV for O, in equilibrium with O₂ gas at 1000 K and 1 bar, solid FrLuP₂O₇ (structure by analogy) and solid Fr₄P₂O₇ (structure by analogy). The limit depends on how stable solid FrLuP₂O₇ and solid Fr₄P₂O₇ really are, for which only a predicted structure was used.", "In that growth, with the Fermi level at the valence-band top, the formation energies, in the order in which the donors would pin it, are −2.58 eV for the PO₄ vacancy (3+), −1.28 eV for Lu on Fr (2+), −0.67 eV for the O vacancy (2+), −0.95 eV for interstitial Lu (3+), 0.60 eV for Fr on O (3+), 0.98 eV for the PO₄ vacancy (2+, spin 1/2), 2.16 eV for interstitial P (3+), 1.58 eV for Fr on O (2+, spin 1/2), 0.97 eV for the O vacancy (+, spin 1/2), 5.09 eV for P on O (5+), 4.05 eV for P on Lu (3+, spin 1/2), 5.45 eV for P on O (3+), 3.74 eV for interstitial Lu (2+, spin 1/2), 4.17 eV for O on P (2+, spin 1/2), 4.27 eV for P on Lu (2+), 6.98 eV for Lu on O (3+), 2.91 eV for Lu on Fr (+, spin 1/2), 8.03 eV for P on O (2+, spin 1/2), 8.79 eV for Lu on O (2+, spin 1/2), 5.24 eV for O on P (+, spin 1), 7.21 eV for P on Lu (+, spin 1/2), 9.60 eV for P on O (+) and 13.18 eV for Lu on O (+). For interstitial Fr (+), interstitial P (2+), Fr on O (+), a lower form of Lu on O (+), a lower form of Lu on O (3+), Lu on O (5+), Lu on O (4+), a lower form of P on O (5+), P on O (4+) and a lower form of P on Lu (2+) there is only a rough estimate from PBEsol, by which each would pin the Fermi level later. Around the PO₄ vacancy (3+), its 4 nearest Fr (at first 3.39 to 4.14 Å away) move by up to 0.1 Å outwards and 0.3 Å inwards, and its 3 nearest Lu (at first 3.76 Å away) move about 0.35 Å outwards, counted from where the ion's middle was.", "n-type limit: 1.83 eV, counted from the conduction-band bottom into the gap. With the Fermi level there, the Fr vacancy (−) costs nothing. This is in the growth that favours n-type doping most, with chemical potentials, counted from the elements at 0 K, of −0.70 eV for Fr, −3.80 eV for Lu, −0.46 eV for P and −3.90 eV for O, in equilibrium with solid Fr₃PO₄ (structure by analogy), solid Lu₂O₃ from the Materials Project and solid Fr₂P₃ (structure by analogy). The limit depends on how stable solid Fr₃PO₄ and solid Fr₂P₃ really are, for which only a predicted structure was used.", "In that growth, with the Fermi level at the conduction-band bottom, the formation energies, in the order in which the acceptors would pin it, are −1.83 eV for the Fr vacancy (−), −0.23 eV for P on O (−), −0.10 eV for O on Fr (3−), 0.13 eV for Lu on P (2−), 0.88 eV for O on Fr (2−, spin 1/2), 2.50 eV for the P vacancy (5−), 1.15 eV for interstitial O (2−), 3.12 eV for the P vacancy (4−, spin 1/2), 3.23 eV for interstitial O (−, spin 1/2), 3.86 eV for Lu on P (−, spin 1/2), 12.19 eV for Lu on O (3−, spin 1), 4.21 eV for O on Fr (−), 10.64 eV for O on P (2−, spin 1/2), 10.99 eV for Lu on O (2−, spin 1/2), 10.22 eV for Lu on O (−) and 14.21 eV for O on P (−). Where a defect costs more at a greater charge, by these energies it never takes that charge with the Fermi level in the gap. For the Lu vacancy (3−), O on Lu (−), O on Lu (3−), O on Lu (5−), O on P (3−), O on P (5−), O on P (7−), Fr on O (−), Fr on O (3−), a lower form of Lu on O (−), a lower form of Lu on O (3−, spin 1) and a lower form of Lu on O (2−, spin 1/2) there is only a rough estimate from PBEsol, by which each would pin the Fermi level later. Around the Fr vacancy (−), its 10 nearest O (at first 3.11 to 3.44 Å away) move by under 0.05 Å on average, and its 3 nearest P (at first 3.40 Å away) move about 0.05 Å inwards.", "HSE06 often falls short in a gap this wide. DD-RSH-CAM, a hybrid whose exact exchange follows the crystal's screening in r²SCAN, puts the band edges 8.2 eV apart, by our DFT code and without spin–orbit coupling. In oxides that is often 0.5 eV or more too wide. With its edges in place of HSE06's, the same defects would give a p-type limit of 2.37 eV and an n-type limit of 2.46 eV. That can't be trusted across so large a difference, but the limits from HSE06 are probably too hopeful.", "Interstitial P (5+), interstitial P (4+), O on Fr (+), O on Lu (+), O on P (3+), P on O (7+) and P on O (6+) are left out, since each doesn't hold that charge here, and takes electrons from the valence band or from distant atoms. P on O (3−) and P on O (2−) are left out, since each doesn't hold that charge here, and gives electrons to the conduction band or to distant atoms. Whether a defect holds a charge was tested only in PBEsol or r²SCAN, so a state that is left out might be held with the Fermi level between r²SCAN's band edge and HSE06's. One of the runs for each of O on Fr (+), O on P (3+), P on O (7+) and O on Lu (5−) gave no usable energy, so a cheaper form may have been missed.", "A self-trapped hole in the perfect crystal, which isn't counted here, costs nothing with the Fermi level 0.91 eV above the valence-band top, so by this method it pins the Fermi level there first."]}, "run_times": {"this_property": ["Our DFT code, r²SCAN single point (14 atoms, 48 k-points): 12 s on 4 vCPUs (Intel Xeon).", "Our DFT code, HSE06 single point with band energies (14 atoms, 36 k-points, bands at 2 k-points): 2.6 min on 16 vCPUs (Intel Xeon).", "Our DFT code, r²SCAN single point with band energies (14 atoms, 100 k-points, bands at 4 k-points): 16 s on 4 vCPUs (Intel Xeon).", "Our DFT code, r²SCAN DFPT Γ-point phonons, permittivity and Born charges with their ground state (14 atoms, 48 k-points, 4×4×4 k-mesh for the field's response in a reduced basis): 3.2 min on 16 vCPUs (AMD EPYC).", "pydefect, finite-size charge corrections, 170 runs: 1 to 4 s each on 4 vCPUs, summing to 6.5 min.", "Our DFT code, r²SCAN DFPT permittivity and Born charges with their ground state (14 atoms, 48 k-points, 4×4×4 k-mesh for the field's response in a reduced basis): 2.5 min on 16 vCPUs (Intel Xeon).", "Our DFT code, RPA@r²SCAN dielectric matrix at one q-point with its ground state (14 atoms, 4 k-points, 1,053 empty bands, 150 eV screening cutoff): 27 s on 16 vCPUs (Intel Xeon).", "Our DFT code, DD-RSH-CAM single point (14 atoms, 36 k-points): 1.9 min on 16 vCPUs (Intel Xeon).", "Our DFT code, DD-RSH-CAM's screened stand-in single point with band energies (14 atoms, 36 k-points, bands at 2 k-points): 3.7 min on 16 vCPUs (Intel Xeon).", "Its runs, timed or not, include those on the perfect crystal, and any on an element, but not those behind its hull of competing phases."]}}